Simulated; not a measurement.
{"property": "binding energies and charge levels of a defect pair", "host": "wurtzite ZnO", "formula": "ZnO", "space_group": "P6_3mc", "defect": "Al on a site of Zn next to Cu on a site of Zn", "symbol": "Al_Zn–Cu_Zn", "method": "The defects' values and the gaps are calculated by DFT, and not measured. The main ones are the hybrid HSE06's, with PBE0's and r²SCAN's beside them where those were obtained. The program is the DFT code, a plane-wave PAW code, at 420 eV, with one mean-value k-point in each supercell. In every functional the cell is held at r²SCAN's lattice, and the host's sites and the distances between them are r²SCAN's. At each charge r²SCAN relaxed many starts in the small cell (sites, bonds made or broken, spins and random moves), and the best of those in the main cell. HSE06 then relaxed the best few at the charges that might be stable, with further starts where a carrier might settle on one atom. PBE0, whose gap is wider, relaxed HSE06's lowest states again. Charged cells have Kumagai and Oba's correction (Phys. Rev. B 89, 195205), by our own code, with the static permittivity. Band edges are the perfect crystal's in the same functional, a hybrid's from a coarse mesh plus r²SCAN's change to a fine one, and they aren't shifted to the measured gap. As a check of the size, r²SCAN's lowest structures were relaxed again in the large cell. There is no spin–orbit coupling, dispersion term or vibrational energy. Each run's spin is collinear and fixed. Open shells with no net spin were tried only on dangling bonds in a covalent crystal, or where some moments had turned over by themselves. Holes on separate anions were mostly tried only with parallel spins, so their net spin is undecided.", "known_error": "Against 60 measured levels of pairs, most of them in Si and none a deep one in an oxide, this method's HSE06 missed by 0.09 eV on average and by at most 0.42, so close levels or spins may be in the wrong order, and 14 of the 60 came out metastable or at or beyond a band's edge. Against 18 measured binding energies HSE06 missed by 0.21 eV on average and by at most 0.74, nearly always binding too strongly. Other functionals' values weren't checked against measurements. Levels in wide-gap oxides and nitrides are probably less sure, since they move with the share of exact exchange. The large cell moved about 95% of r²SCAN's levels and bindings by 0.09 eV or less, though it tends to move a layered host's further. Searching 61 defects again, with three times the random moves, found a lower state in HSE06 for 5 of them, by 0.2 to 0.5 eV, and at 7 of 183 stable charges.", "definitions": "The two parts are nearest neighbours of their kinds of site, and an interstitial lies beside its partner or on an atom beside it. A binding energy is the separate parts' energy less the pair's, so it's positive where they attract. At a fixed charge the parts share it in the cheapest way that their counted states allow, which may leave a hole (h⁺) or an electron (e⁻) to the crystal. At a given Fermi level each has its own stable charge, and electrons come and go at that level. A neutral defect is the lowest of its neutral state and its charged ones with their carriers given to the crystal, at the band's edge or self-trapped. Each charge has the lowest sites, shape and spin that were found for it, so a level may join states on unlike sites. Levels are thermodynamic. Stable charges, structures and unlabelled values are HSE06's. A level at or just beyond an edge is of a localised state, and may lie inside the real gap, above all where HSE06's is too narrow. Another functional's values are for the same charges, from its own valence band, and may lie outside its own gap. They're left out where no such state was obtained in it, or its lowest isn't counted. A state isn't counted if a carrier has over 30% of its weight spread on the far half of the atoms, so shallow, hydrogen-like levels are missing, and such a donor or acceptor shows as charged across the gap. Nor is one in which the host breaks down at an extreme charge, by joining its anions with more holes than the parts bring or by further atoms leaving their sites, though most that have a milder charge's shape do count, as do most pairs with v_O at +2. Such states weren't searched in full. A state's energy is its cell's less the perfect cell's, with its electrons exchanged at the valence band's top and no reservoir for its atoms. Its nearest atoms are in Å from its middle. An atom's moment is the spin in its share of the cell, which can be a neighbour's dangling bond's. A small v is a vacancy.", "notes_with_values_in_HSE06_unless_they_name_another_method": [], "band_gap_eV": {"HSE06": 2.53, "PBE0": 3.21, "r2SCAN": 1.24}, "binding_energies": {"at_fixed_charge": [{"reaction": "Al_Zn(+1) + Cu_Zn(0) → Al_Zn–Cu_Zn(+1)", "binding_eV": {"HSE06": 0.1, "PBE0": 0.1, "r2SCAN": 0.12, "r2SCAN_in_the_large_cell": 0.11}}, {"reaction": "Al_Zn(+1) + Cu_Zn(0) + e⁻ → Al_Zn–Cu_Zn(0)", "binding_eV": {"HSE06": 0.34}}], "by_fermi_level_in_HSE06": [{"fermi_level": "the valence band's top", "reaction": "Al_Zn(+1) + Cu_Zn(+1) + e⁻ → Al_Zn–Cu_Zn(+1)", "binding_eV": {"HSE06": -0.1}}, {"fermi_level": "mid-gap", "reaction": "Al_Zn(+1) + Cu_Zn(0) → Al_Zn–Cu_Zn(+1)", "binding_eV": {"HSE06": 0.1}}, {"fermi_level": "the conduction band's bottom", "reaction": "Al_Zn(+1) + Cu_Zn(0) + e⁻ → Al_Zn–Cu_Zn(0)", "binding_eV": {"HSE06": 0.34}}], "between_neutral_defects_in_HSE06": {"binding_eV": {"HSE06": 0.34}, "with_their_carriers_in_the_crystal": ["Al_Zn(+1)"]}, "further_apart_in_r2SCAN": {"charge": 0, "about": "Some pairings beyond nearest neighbours, on the nearest pair's kinds of site, each relaxed once at its spin, with no search. A negative energy means that it's bound more strongly.", "pairings": [{"sites_apart_Å": 4.56, "energy_above_the_nearest_pair_eV": {"r2SCAN": 0.19}}, {"sites_apart_Å": 4.56, "energy_above_the_nearest_pair_eV": {"r2SCAN": 0.21}}, {"sites_apart_Å": 4.56, "energy_above_the_nearest_pair_eV": {"r2SCAN": 0.22}}]}}, "stable_charges_in_HSE06": [1, 0], "charge_transition_levels": [{"transition": "(+1/0)", "above_valence_band_eV": {"HSE06": 2.28, "PBE0": 2.66, "r2SCAN": 1.2, "r2SCAN_in_the_large_cell": 1.19}, "below_conduction_band_in_HSE06_eV": 0.25}], "parts_alone": {"Al_Zn": {"stable_charges_in_HSE06": [1], "charge_transition_levels": []}, "Cu_Zn": {"stable_charges_in_HSE06": [1, 0], "charge_transition_levels": [{"transition": "(+1/0)", "above_valence_band_eV": {"HSE06": 0.2, "PBE0": 0.55, "r2SCAN": 0.05, "r2SCAN_in_the_large_cell": 0.06}, "below_conduction_band_in_HSE06_eV": 2.33}], "levels_at_or_just_beyond_an_edge_in_HSE06": [{"transition": "(0/-1)", "above_valence_band_eV": {"HSE06": 2.79, "PBE0": 3.16, "r2SCAN": 1.64, "r2SCAN_in_the_large_cell": 1.6}, "below_conduction_band_in_HSE06_eV": -0.26, "below_conduction_band_in_PBE0_eV": 0.05}]}}, "states": [{"method": "HSE06", "charge": 2, "stable_for_fermi_levels_eV": null, "net_spin_μB": 2, "structure": "One Al lies on a 4-fold site of Zn, with 4 O at 1.78 to 1.80 Å. One Cu lies on a 4-fold site of Zn, with 4 O at 1.86 to 2.00 Å. Those two atoms are 3.22 Å apart. Its largest moments, in μB, are 1.00 on Cu, 0.28 on O, 0.28 on O and 0.24 on O.", "energy_eV": {"HSE06": -527.452}, "of_which_Kumagai_Oba_correction_eV": 0.714}, {"method": "HSE06", "charge": 1, "stable_for_fermi_levels_eV": [0.0, 2.28], "net_spin_μB": 1, "structure": "One Al lies on a 4-fold site of Zn, with 4 O at 1.77 to 1.79 Å. One Cu lies on a 4-fold site of Zn, with 4 O at 1.91 to 2.18 Å. Those two atoms are 3.28 Å apart. Its largest moments, in μB, are 0.79 on Cu.", "energy_eV": {"HSE06": -527.74}, "of_which_Kumagai_Oba_correction_eV": 0.181, "nearest_atoms": ["Al -0.87 -0.50 -1.30", "Cu 0.87 0.50 1.30", "O -0.88 -0.50 0.47", "O -0.86 -2.19 -1.88", "O -2.33 0.35 -1.88", "O 0.61 0.35 -1.86", "O 0.79 0.46 3.21", "O 0.70 2.32 0.70", "O 2.37 -0.55 0.71"]}, {"method": "HSE06", "charge": 0, "stable_for_fermi_levels_eV": [2.28, 2.53], "net_spin_μB": 0, "structure": "One Cu lies 0.35 Å from a 4-fold site of Zn, with 4 O at 1.96 to 2.47 Å. One Al lies on a 4-fold site of Zn, with 4 O at 1.75 to 1.80 Å. Those two atoms are 3.54 Å apart.", "energy_eV": {"HSE06": -525.458}, "of_which_Kumagai_Oba_correction_eV": 0, "nearest_atoms": ["Cu 0.88 1.54 0.10", "Al -0.88 -1.54 -0.10", "O -0.97 0.10 -0.70", "O 0.60 -2.39 -0.66", "O -0.87 -1.55 1.70", "O -2.34 -2.42 -0.65", "O 0.75 3.27 -0.81", "O 0.76 1.22 2.05", "O 2.41 0.31 -0.74"]}], "search": {"charges_tried": [-2, -1, 0, 1, 2, 3], "r2SCAN_relaxations_in_the_small_cell": 326, "r2SCAN_relaxations_in_the_main_cell": 26, "HSE06_relaxations": 10}, "host_crystal": {"lattice": "relaxed in r²SCAN", "primitive_cell_Å": ["3.2351 0.0000 0.0000", "-1.6176 2.8017 0.0000", "0.0000 0.0000 5.2112"], "atoms_Å": ["Zn 0.0000 1.8678 5.2096", "Zn 1.6176 0.9339 2.6040", "O 0.0000 1.8678 1.9767", "O 1.6176 0.9339 4.5823"], "static_permittivity_in_r2SCAN_xx_yy_zz": [8.8, 8.8, 9.7], "supercells": {"small": {"atoms": 72, "nearest_image_Å": 10}, "main": {"atoms": 140, "nearest_image_Å": 12.4, "matrix": [[2, 4, -1], [1, -3, -1], [-4, -3, -1]], "k_point": [0.23, -0.23, 0.25]}, "large": {"atoms": 280, "nearest_image_Å": 16}}}, "run_times": ["search of many r²SCAN relaxations, four at a time, in the small cell, 9 runs (72 atoms): 296 to 1,786 s each on 16 vCPUs (AMD EPYC).", "r²SCAN relaxation, in the main cell, 31 runs: 40 to 362 s each on 8 vCPUs (AMD EPYC, Intel Xeon).", "HSE06 band edges, in the primitive cell (4 atoms): 8 s on 32 vCPUs (AMD EPYC).", "r²SCAN band edges, in the primitive cell, 2 runs (4 atoms): 5 to 10 s each on 32 vCPUs (AMD EPYC).", "HSE06 relaxation, in the main cell, 11 runs: 5 to 30 s each on one H100.", "r²SCAN relaxation, in the large cell: 57 s on 32 vCPUs (AMD EPYC).", "r²SCAN relaxation, in the large cell, 2 runs: 6 to 11 s each on one H100.", "PBE0 relaxation, in the main cell, 3 runs: 5 to 13 s each on one H100.", "PBE0 band edges, in the primitive cell (4 atoms): 7 s on 32 vCPUs (AMD EPYC)."]}